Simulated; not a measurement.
{"formula": "ZrI2", "space_group": "P2_1/m", "property": "point defect", "of": {"defect": "Se on I's site", "site": ["I", "2e", 0.9494, 0.25, 0.6466]}, "method": {"name": "DD-RSH-CAM supercell at one k-point, with the atoms held where r²SCAN+rVV10 left them after a search in PBEsol, and corrected for its size", "program": "VASP 6.6.1, with our DFT code for the band gap and the permittivities, and pydefect 0.10.1 for the correction", "known_error": "Four deep acceptors' levels were 0.4 to 1.2 eV deeper than measured."}, "notes": ["VASP then ran DD-RSH-CAM on three of the defect's structures and on the perfect cell, with the atoms held. Those are the states that were stable in r²SCAN or might become so, and the hybrid hasn't tested any other charge. The valence-band top is the perfect cell's highest level, moved by r²SCAN's step from its k-point to the true top, and the gap of 0.6 eV is DD-RSH-CAM's by our DFT code. These values leave out spin–orbit coupling, which hardly changes the ground state's gap. DD-RSH-CAM's share of exact exchange falls from 100% at short range to 7% at long range, which is the inverse of the crystal's electronic permittivity, and is half way between at 0.4 Å. Where a band edge is made of d levels whose shell isn't full, DD-RSH-CAM's gap can be far too wide: by 1 to 3 eV in the monoxides from MnO to NiO (Liu et al., 2020, J. Phys.: Condens. Matter 32, 015502). In our tests it is 0.7 eV too wide in TiO₂, whose shell is empty, and in LiCoO₂, whose cobalt has no moment, it is 6.5 eV where HSE06 gives 4.2."], "caution": "Some of these results are doubtful; see the notes after them.", "values": {"host_band_gap_eV": 0.59, "stable_charges": [0], "further_charges_may_be_stable": true, "transition_levels": []}, "structure": {"cell": {"a": 6.863, "b": 3.75, "c": 15.07, "beta": 95.69}, "sites": [["Zr", "2e", 0.1866, 0.25, 0.497], ["Zr", "2e", 0.6877, 0.25, 0.0034], ["I", "2e", 0.1032, 0.25, 0.1092], ["I", "2e", 0.3877, 0.25, 0.8533], ["I", "2e", 0.5547, 0.25, 0.3908], ["I", "2e", 0.9494, 0.25, 0.6466]], "relaxed_in": "r²SCAN+rVV10", "starting_structure": "a measured one from the Crystallography Open Database"}, "ground_state": {"method": "r²SCAN+rVV10", "program": "our DFT code", "energy_above_hull_meV_per_atom": 0, "magnetic_order": "none"}, "notes_on_the_results": {"notes": ["Those differ slightly, which adds to the error of any difference between the runs, and can by itself fail a check.", "Charges from +1 to −1 were calculated, in a supercell of 48 atoms whose images lie 10.2 Å apart. There, at one mean-value k-point, away from Γ, VASP relaxed ten defect structures with PBEsol, and then, with r²SCAN+rVV10, the best at each charge that the defect held. A relaxation stops, often at its first step in the second functional, once it is predicted to gain under 4 meV more in the first or 8 meV in the second, and that gain is counted. One that runs out of steps may have up to 50 meV left. The size correction (after Kumagai and Oba) uses a static permittivity taken as 5 to 25 by axis. In our DFT code's perturbation theory with r²SCAN a polar vibration is too near zero in frequency to fix the permittivity, and that vibration is taken as real and very soft. That functional gives this crystal a direct gap of only 0.40 eV, so the permittivity is a rough one, from a coarse k-mesh that avoids the points of high symmetry. Of three sites it is on the one that is lowest at a charge of −1, by 0.04 and 0.26 eV in PBEsol. Its other charges were started only there, and on another site its levels may differ. Of the four sites that I has, only three were calculated.", "The defect is neutral at every Fermi level, with no level found in the gap. No positive state was found to be stable in the gap (though the crossing (+1/0) lies only 0.08 eV inside the valence band). No negative state was found to be stable in the gap (though the crossing (0/−1) lies only 0.02 eV inside the conduction band).", "Counting from the valence-band top, the study from r²SCAN+rVV10's energies, in HSE06's gap of 0.7 eV, has (0/−1) at 0.58 eV. That puts (0/−1) 0.08 eV below HSE06's conduction-band bottom.", "At a charge of 0, with one unpaired electron and 72% of the atoms' spin on three Zr, it has 3 Zr at 2.66 Å, where I had 3 Zr at 2.91 to 2.94 Å, and lies 0.4 Å off the site.", "By a count of its electrons this Se is a single acceptor, with a closed shell at a charge of −1. That misses being stable by no more than this method can err, so it may well be stable. In our runs such a defect very seldom keeps an odd electron at every Fermi level, so another stable charge and its level may well have been missed. Only the nearest neighbours are listed, so longer bonds may be left out.", "The remaining notes are on the crystal's structure and ground state.", "In r²SCAN+rVV10, a gap as narrow as this crystal's is often half the real one, or less."]}, "run_times": {"this_property": ["Our DFT code, r²SCAN DFPT permittivity and Born charges with their ground state (12 atoms, 100 k-points, further k-points of its own for the field's response): 2.9 min on 16 vCPUs (AMD EPYC).", "Our DFT code, RPA@r²SCAN dielectric matrix at one q-point with its ground state (12 atoms, 4 k-points, 1,610 empty bands, 150 eV screening cutoff): 84 s on 16 vCPUs (AMD EPYC).", "Our DFT code, DD-RSH-CAM single point (12 atoms, 40 k-points): 2.1 min on 32 vCPUs (AMD EPYC).", "Our DFT code, DD-RSH-CAM's screened stand-in single point with band energies, 3 runs (12 atoms, 40 k-points): from 3.7 min (bands at 6 k-points) to 4.4 min (bands at 9 k-points) on 32 vCPUs (AMD EPYC), summing to 12 min.", "Our DFT code, r²SCAN single point, 2 runs (12 atoms): 16 s (24 k-points) and 30 s (100 k-points) on 4 vCPUs (AMD EPYC).", "Our DFT code, r²SCAN single point with band energies (12 atoms, 60 k-points, bands at 126 k-points): 21 s on 16 vCPUs (AMD EPYC).", "Our DFT code, r²SCAN single point with band energies, 2 runs (12 atoms, 60 k-points): 29 s (bands at 24 k-points) and 29 s (bands at 15 k-points) on 4 vCPUs (AMD EPYC).", "Our DFT code, HSE06 single point with band energies, 3 runs (12 atoms, 40 k-points): from 3.2 min (bands at 9 k-points) to 3.4 min (bands at 8 k-points) on 32 vCPUs (AMD EPYC), summing to 9.8 min.", "Our DFT code, r²SCAN single point with band energies (12 atoms, 70 k-points, bands at 4 k-points): 17 s on 4 vCPUs (AMD EPYC).", "Our DFT code, r²SCAN DFPT permittivity and Born charges with their ground state (12 atoms, 24 k-points): 4.2 min on 16 vCPUs (AMD EPYC).", "Our DFT code, r²SCAN DFPT Γ-point phonons with their ground state (12 atoms, 24 k-points): 13 min on 16 vCPUs (AMD EPYC).", "pydefect, finite-size charge corrections, 12 runs: 2 to 4 s each on 4 vCPUs, summing to 31 s.", "Its runs, timed or not, include those on the perfect crystal, and the semilocal search for the defect's structures."]}}